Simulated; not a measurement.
{"formula": "Sc3SbN2", "space_group": "P6_3/mmc", "property": "band gap", "method": {"name": "HSE06, without phonons or spin–orbit coupling, but for the values that name the coupling", "program": "dft", "known_error": "In our tests HSE06 closed several narrow gaps, of up to 0.3 eV, and an optical one of 0.75 eV. A zero can also be false where the real crystal has a lower symmetry."}, "notes": ["The calculation keeps the crystal's symmetry, so it could miss a gap that needs orbitals or charges to order, or atoms to pair."], "structure": {"cell": {"a": 3.294, "c": 19.064}, "sites": [["Sc", "2a", 0, 0, 0], ["Sc", "4f", "1/3", "2/3", 0.1277], ["Sb", "2b", 0, 0, 0.25], ["N", "4f", "1/3", "2/3", 0.5696]], "relaxed_in": "r²SCAN", "starting_structure": "a calculated one from the Open Quantum Materials Database"}, "values": {"band_gap_eV": 0.0, "band_gap_with_spin_orbit_eV": 0.0}, "ground_state": {"method": "r²SCAN", "program": "dft", "energy_above_hull_meV_per_atom": 156, "band_gap_eV": 0.0, "band_gap_with_spin_orbit_eV": 0.0, "magnetic_order": "none"}, "notes_on_the_results": {"notes": ["When HSE06 is made self-consistent with spin–orbit coupling, there is still no gap."]}, "run_times": {"this_property": ["HSE06 single point with band energies (12 atoms, 128 k-points, bands at 4 k-points): 29 s on 16 vCPUs (AMD EPYC).", "r²SCAN+SOC single point with band energies (12 atoms, 200 k-points, with a search for the band edges over many further k-points): 18 s on 16 vCPUs (AMD EPYC).", "HSE06+SOC single point with band energies (12 atoms, 128 k-points, bands at 2 k-points): 5.9 min on 32 vCPUs (Intel Xeon).", "Together these used 3.3 vCPU-hours."]}}